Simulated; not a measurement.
{"formula": "Ho3GaO6", "space_group": "Cmc2_1", "property": "lattice thermal conductivity", "of": {"temperature_K": 300}, "method": {"name": "the phonons' Boltzmann equation with three-phonon, four-phonon and isotope scattering, and wave-like tunnelling between branches, on forces from r²SCAN", "program": "Our DFT code, phono3py 4.13 and FourPhonon 1.3, with our own scripts for the force constants", "known_error": "In our test of r²SCAN near 300 K on 44 crystals that are bonded in three dimensions, it lay typically 13% above single crystals' measured values and 50% above polycrystals', and one in ten was off by a factor of 2."}, "notes": ["The conductivity is a mean over directions, for the perfect lattice as it is at 0 K, whether or not that survives to this temperature.", "The force constants were fitted to the forces in 70 randomly displaced supercells, with Born charges found by perturbation theory in our DFT code with r²SCAN.", "The strongest bonds set the cubic forces' share, which says little of a loosely held atom.", "The carriers' medians are weighted by the heat that each mode carries, and that of the free path needn't be the product of the other two. These medians follow whichever modes still carry the heat, so more scattering can raise them.", "Branches are counted from the lowest at each wavevector.", "The phonons' mesh has 270 wavevectors, and a listed mode's share of the heat is that of all its equivalent wavevectors together. The modes nearest Γ also stand for the longer waves that the mesh misses, so their shares, and those of the lowest frequencies, depend on the mesh.", "Tunnelling between branches is in the conductivity, and is left out of the shares of the heat and of the medians.", "The 4f levels of Ho, which scatter phonons and hold heat in a real crystal, are left out.", "An element's sites are numbered in the order in which the structure lists them.", "Wavevectors q are in the reciprocal axes of the conventional cell.", "Our tests of these vibrations against measurement had no crystal with a partly filled 4f shell in the core.", "The remaining notes are on the crystal's structure and ground state.", "Ho is calculated as trivalent, with its 4f electrons held in the core, so their moment and levels are left out. Its PAW file is pslibrary's, regenerated with an added f projector that was set by agreement with VASP.", "The gap in r²SCAN is usually too narrow, but the 4f levels that are left out, above all Pr's and Tb's, can really lie inside a wide gap, and make the real one narrower still."], "structure": {"cell": {"a": 8.776, "b": 10.999, "c": 5.372}, "sites": [["Ho", "4a", 0, 0.102, 0], ["Ho", "8b", 0.1929, 0.3949, 0.0484], ["Ga", "4a", 0, 0.3067, 0.5787], ["O", "4a", 0, 0.284, 0.2409], ["O", "4a", 0, 0.4614, 0.7228], ["O", "8b", 0.1585, 0.236, 0.7585], ["O", "8b", 0.1604, 0.0169, 0.2749]], "relaxed_in": "r²SCAN", "starting_structure": "a measured one from the Crystallography Open Database"}, "values": {"conductivity_W_per_m_K": 6.0, "conductivity_by_axis_W_per_m_K": {"a": 5.6, "b": 4.8, "c": 7.5}, "isotopically_pure_conductivity_W_per_m_K": 6.0, "conductivity_in_100_nm_grains_W_per_m_K": 3.6, "conductivity_by_axis_within_one_100_nm_grain_W_per_m_K": {"a": 3.3, "b": 3.0, "c": 4.4}, "frequency_below_which_heat_is_carried_in_100_nm_grains_cm-1": {"50%": 65, "90%": 189}, "percent_of_heat_by_the_lowest_three_branches_in_100_nm_grains": 64, "lattice_thermal_diffusivity_mm2_per_s": 2.4, "isochoric_heat_capacity_MJ_per_m3_K": 2.53, "heat_carriers": {"median_free_path_nm": 70, "median_speed_km_per_s": 2.7, "median_lifetime_ps": 21, "percent_of_heat_capacity_that_carries_half_the_heat": 0.53}, "frequency_below_which_heat_is_carried_cm-1": {"50%": 54, "90%": 139}, "percent_of_heat_by_frequency_cm-1": {"0 to 50": 47, "50 to 75": 28, "75 to 100": 9, "100 to 125": 4, "125 to 150": 4, "150 to 175": 2, "175 to 200": 1, "200 to 225": 1, "over 225": 4}, "percent_of_heat_by_branch": {"1": 19, "2": 32, "3": 26, "4": 4, "5": 2, "6": 1, "7 to 60": 16}, "modes_that_carry_the_most_heat": [{"branch": 3, "at": "q = (0, 0, 1/9)", "equivalent_wavevectors": 2, "frequency_cm-1": 43, "speed_km_per_s": 6.1, "lifetime_ps": 59, "percent_of_heat": 6.5}, {"branch": 3, "at": "q = (1/5, 0, 0)", "equivalent_wavevectors": 2, "frequency_cm-1": 43, "speed_km_per_s": 5.6, "lifetime_ps": 46, "percent_of_heat": 4.9}, {"branch": 2, "at": "q = (1/5, 0, 1/9)", "equivalent_wavevectors": 4, "frequency_cm-1": 35, "speed_km_per_s": 3.3, "lifetime_ps": 66, "percent_of_heat": 4.2}, {"branch": 3, "at": "q = (1/5, 0, 1/9)", "equivalent_wavevectors": 4, "frequency_cm-1": 55, "speed_km_per_s": 5.1, "lifetime_ps": 22, "percent_of_heat": 3.4}, {"branch": 2, "at": "q = (1/5, 1/3, 0)", "equivalent_wavevectors": 4, "frequency_cm-1": 40, "speed_km_per_s": 3.1, "lifetime_ps": 48, "percent_of_heat": 3.3}, {"branch": 3, "at": "q = (0, 1/3, 0)", "equivalent_wavevectors": 2, "frequency_cm-1": 56, "speed_km_per_s": 5.3, "lifetime_ps": 22, "percent_of_heat": 3.0}, {"branch": 3, "at": "q = (0, 1/3, 1/9)", "equivalent_wavevectors": 4, "frequency_cm-1": 65, "speed_km_per_s": 5.0, "lifetime_ps": 15, "percent_of_heat": 2.9}, {"branch": 2, "at": "q = (1/5, 1/3, 1/9)", "equivalent_wavevectors": 8, "frequency_cm-1": 44, "speed_km_per_s": 2.8, "lifetime_ps": 28, "percent_of_heat": 2.7}], "heat_capacity_weighted_anharmonic_linewidth_percent_of_frequency": 1.8, "cubic_forces_at_classical_thermal_displacements_percent_of_harmonic": 16, "four_phonon_percent_of_heat_carrying_phonons_scattering": 5, "tunnelling_percent_of_conductivity": 6}, "ground_state": {"method": "r²SCAN", "program": "our DFT code", "energy_above_hull_meV_per_atom": 0, "magnetic_order_without_4f_moments": "none"}, "notes_on_the_results": {"notes": ["The conductivity would be 6% higher without four-phonon scattering, and unchanged in the relaxation-time approximation.", "Our own correction for the longest sound waves, which phono3py's mesh samples poorly, gives 17% of the conductivity.", "The grains' walls are taken to scatter every phonon. The conductivity in grains includes 0.35 W/(m K) of tunnelling, which was calculated again with the walls' scattering added to the modes' widths. The values by axis within one grain include tunnelling.", "Tunnelling isn't calculated again for the mean values without four-phonon scattering and with one isotope of each element, but is held at 0.35 W/(m K).", "By the fitted force constants, the lowest optical mode at Γ is 76 cm⁻¹, with 81% of its kinetic energy on Ho (64% on Ho2 and 17% on Ho1) and 13% on Ga; and the lowest mode of the waves that double the cell, at q = (1/2, 1/2, 0), is 61 cm⁻¹, moving the atoms mostly along c, with 85% of its kinetic energy on Ho (43% on Ho2 and 42% on Ho1). A mode can be low because its atoms are heavy, so these shares needn't show which atom is held most loosely.", "A separate calculation of its harmonic spectrum, by frozen waves, found no imaginary mode at its own wavevectors."]}, "run_times": {"this_property": ["Drawing of randomly displaced supercells: 3 s on 4 vCPUs (AMD EPYC).", "Our DFT code, r²SCAN single point, 35 runs: from 18 s (100 atoms, 2 k-points) to 4.4 min (100 atoms, 2×2×2 k-mesh) on 4 vCPUs, summing to 26 min.", "Our DFT code, r²SCAN single point, 38 runs: from 8 s (100 atoms, 2 k-points) to 57 s (100 atoms, 2×2×2 k-mesh) on 16 vCPUs, summing to 10 min.", "Our DFT code, r²SCAN single point (100 atoms, 2×2×2 k-mesh): 3 s on one H100 GPU.", "Our DFT code, r²SCAN DFPT permittivity and Born charges with their ground state (20 atoms, 48 k-points, 96-point k-mesh for the field's response in a reduced basis): 2.3 min on 16 vCPUs (AMD EPYC).", "phono3py and FourPhonon, phonon Boltzmann transport with three-phonon scattering and randomly sampled four-phonon processes, after a fit of force constants to given forces (20 atoms, 270 three-phonon q-points): 5.1 min on 16 vCPUs (Intel Xeon).", "Together these used 6.4 vCPU-hours and 3 s of an H100."]}}